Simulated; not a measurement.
{"formula": "C4H4AgF4N2NbO", "space_group": "Cmce", "property": "large polarons", "method": {"name": "r²SCAN+rVV10, by Fröhlich's model and Feynman's solution of it, from the band masses, the Born charges and the vibrations at Γ, with the response to a field in r²SCAN", "program": "dft", "known_error": "In our tests on six simple semiconductors and halides, the electrons' coupling lay within 20% of the value that follows from measurements in five (listed by Devreese, arXiv:cond-mat/0004497) and was half of it in CuCl (whose measured phonon we took from memory), and holes, edges of d or f bands and compounds of Pb, Bi or Po weren't tested."}, "notes": ["Masses are in electron masses, at the polar phonons' energy from each band edge, and α is the Fröhlich coupling. The model leaves out short-range forces, which can trap a carrier whatever its α.", "Here k is in the reciprocal vectors of the cell that is given.", "The remaining notes are on the crystal's structure and ground state.", "r²SCAN+rVV10 puts Cu's and Ag's filled d levels too high, so such a compound's gap is typically 0.6 to 1.1 eV too narrow, and can close."], "caution": "Some of these results are doubtful; see the notes after them.", "values": {"electron_frohlich_coupling": null, "electron_polaron_binding_meV": null, "electron_polaron_mass_m_e": null, "hole_frohlich_coupling": null, "hole_polaron_binding_meV": null, "hole_polaron_mass_m_e": null, "mean_longitudinal_polar_phonon_meV": null}, "structure": {"cell": {"a": 14.135, "b": 7.685, "c": 14.794}, "sites": [["Ag", "8f", 0, 0.2295, 0.0267], ["Nb", "8f", 0, 0.038, 0.7434], ["C", "16g", 0.1899, 0.2252, 0.4315], ["C", "16g", 0.2132, 0.2149, 0.0816], ["O", "8f", 0, 0.2326, 0.2191], ["N", "16g", 0.153, 0.2399, 0.013], ["H", "16g", 0.1414, 0.2043, 0.3761], ["H", "16g", 0.184, 0.1856, 0.1476], ["F", "8f", 0, 0.0449, 0.3801], ["F", "8f", 0, 0.0654, 0.8734], ["F", "16g", 0.135, 0.0086, 0.7444]], "relaxed_in": "r²SCAN+rVV10", "starting_structure": "a measured one from the Crystallography Open Database"}, "ground_state": {"method": "r²SCAN+rVV10", "program": "dft", "energy_above_hull_meV_per_atom": 202, "magnetic_order": "none"}, "notes_on_the_results": {"notes": ["A polar vibration is so soft that the coupling depends on small errors in the forces. The lowest polar one lies at 28 cm⁻¹, and its kinetic energy is 56% F, 15% Ag, 10% C and 10% Nb. Adding (2.5 meV)² to the square of each vibration's energy changes the coupling by more than our limit of 8%.", "ε∞ is 2.92 and ε₀ is 7.16, and 1/ε∞ − 1/ε₀, as a mean over directions, is 0.202. The longitudinal polar modes that screen most lie between 7 and 96 meV. One mean stands for them only roughly. Of all this, only ε∞ counts as a value.", "Electrons, at the zone-boundary point k = (1, 0, 0): the conductivity mass is 1.2, and α uses ⟨√m⟩² = 2.0. Summed over the polar modes, α is 6.76, and with a mean phonon of 31 meV the length √(ħ/2mω) is 7.8 Å. The polaron is bound by 244 meV, and its mass is 15. By direction and band, the masses run from about 0.80 to 20 or more, so one mass stands for them only roughly. The polaron's binding and mass are unsure, since so strongly coupled a carrier may well trap itself and hop, which a large polaron's model doesn't describe. None of these numbers for the electrons counts as a value, since they rest on that soft vibration, and since in some directions their band turns back short of the energy at which its mass is fitted, which can make the conductivity mass several times too light.", "Holes, at the zone-boundary point k = (1, 0, 0): the conductivity mass is 1.8, and α uses ⟨√m⟩² = 1.9. Summed over the polar modes, α is 6.61, and with a mean phonon of 31 meV the length √(ħ/2mω) is 8.1 Å. The polaron is bound by 234 meV, and its mass is 28. The polaron's binding and mass are unsure, since so strongly coupled a carrier may well trap itself and hop, which a large polaron's model doesn't describe. None of these numbers for the holes counts as a value, since they rest on that soft vibration.", "The lowest vibration at Γ, at 18 cm⁻¹, is too near zero to tell whether the crystal would distort."]}, "run_times": {"this_property": ["r²SCAN+rVV10 finite-difference Γ-point phonons with their ground state (68 atoms, 24 k-points): 34 min on 16 vCPUs (Intel Xeon).", "r²SCAN DFPT permittivity and Born charges with their ground state (68 atoms, 24 k-points, further k-points of its own for the field's response): 8.1 min on 16 vCPUs (Intel Xeon).", "r²SCAN+rVV10 single point with band energies (68 atoms, 18 k-points, bands at 56 k-points): 68 s on 16 vCPUs (AMD EPYC).", "Together these used 12 vCPU-hours."]}}